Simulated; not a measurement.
{"formula": "Y3As2Se", "space_group": "Immm", "property": "relaxed structure and formation energy", "method": {"name": "r²SCAN", "program": "dft", "known_error": "On compounds other than oxides and halides in our tests, it missed measured formation enthalpies by 0.06 eV per atom and volumes by 1.6% on average. Its competing phases and elements may have used one too. Put on one zero, their energies agreed within 0.13 meV per atom in nine of ten, but about one magnetic run in fifty ended in another state."}, "notes": ["A learned potential took the relaxation's first steps, and DFT finished it. No distortion of lower symmetry was looked for, except any that an order of spins or orbitals brings, so the crystal may be unstable against one.", "The hull is built from a list of measured and predicted phases of these elements, in the same method. Most of those were relaxed by a learned potential and then loosely by DFT, which in a few left the potential's cell as it was.", "In our tests the cohesive energies of 22 transition metals missed by 0.4 eV per atom on average, and a compound carries its elements' errors in proportion.", "The states at the Fermi level are averaged over about 0.1 eV.", "A label such as Y1 counts that element's sites, in the structure's order.", "The formation energy is relative to hcp Y (ferromagnetic in r²SCAN, unlike the real metal; the moments lower that metal by about 40 meV per Y atom), black As (not its usual form) and trigonal Se.", "Our list of phases has no other structure of this formula, so none was compared."], "structure": {"cell": {"a": 4.103, "b": 5.795, "c": 12.325}, "sites": [["Y", "2a", 0, 0, 0], ["Y", "4i", 0, 0, 0.3268], ["As", "4j", 0.5, 0, 0.1649], ["Se", "2d", 0.5, 0, 0.5]], "relaxed_in": "r²SCAN", "before_relaxation": {"source": "a calculated one from the Open Quantum Materials Database", "space_group": "Immm", "cell": {"a": 4.111, "b": 5.803, "c": 12.323}, "sites": [["Y", "2a", 0, 0, 0], ["Y", "4i", 0, 0, 0.3274], ["As", "4j", 0.5, 0, 0.1651], ["Se", "2d", 0.5, 0, 0.5]]}}, "values": {"formation_energy_eV_per_atom": -1.952, "energy_above_hull_meV_per_atom": 0, "cohesive_energy_eV_per_atom": 5.39, "band_gap_eV": 0.0, "states_at_fermi_level_per_eV_per_atom": 0.26, "unenhanced_sommerfeld_coefficient_mJ_per_K2_per_mol_of_atoms": 0.61, "density_g_per_cm3": 5.62, "volume_Å3_per_atom": 24.42, "magnetic_order": "none", "dimensions_of_bonding": 3, "is_polar": false, "nearest_neighbours_Å": {"Y–As": 2.86, "Y–Se": 2.9}, "neighbours": {"Y1": "4 As at 2.89 Å and 2 Se at 2.90 Å [YAs₄Se₂ octahedron]", "Y2": "4 As (2 at 2.86 and 2 at 2.90 Å) and 2 Se at 2.96 Å [YAs₄Se₂ octahedron]", "As": "6 Y (2 at 2.86, 2 at 2.89 and 2 at 2.90 Å)", "Se": "6 Y (2 at 2.90 and 4 at 2.96 Å)"}, "lowest_mixture_of_other_formulas": [{"formula": "Y4As3Se", "space_group": "I4/mmm", "share_of_atoms": 0.667, "formation_energy_eV_per_atom": -1.926, "structure_is_from": "Alexandria"}, {"formula": "Y2AsSe", "space_group": "R-3m", "share_of_atoms": 0.333, "formation_energy_eV_per_atom": -1.984, "structure_is_by_analogy": true}], "energy_above_that_mixture_meV_per_atom": -7}, "notes_on_the_results": {"notes": ["Through its 4 As and 2 Se, each Y shares edges with 12 Y, and corners with 6 Y (Y–As/Se–Y 176 to 180°).", "The relaxed crystal is itself among the listed phases, one from OQMD.", "No lower state came from starting with parallel spins."]}, "run_times": {"relaxation_and_ground_state": ["The learned potential PET-MAD, first guess at the structure, which DFT may not use (6 atoms): 10 s on 4 vCPUs (Intel Xeon).", "r²SCAN single point, 4 runs (6 atoms): from 5 s (240 k-points, light settings) to 12 s (576 k-points) on 4 vCPUs, summing to 36 s.", "r²SCAN single point (6 atoms, 240 k-points, spin-polarised, light settings): 3 s on one H100 GPU.", "r²SCAN relaxation (6 atoms, 243 k-points, 4 steps): 3 s on one H100 GPU.", "r²SCAN single point with band energies (6 atoms, 320 k-points, bands at 249 k-points): 32 s on 4 vCPUs (Intel Xeon Platinum 8259CL).", "Together these used 5.2 vCPU-minutes and 6 s of an H100."]}}